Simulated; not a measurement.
{"formula": "Ir5Sn7", "space_group": "I4mm", "property": "phonon-limited electrical resistivity", "method": {"name": "Harmonic phonons and their coupling to the electrons by linear response in PBEsol, with spin–orbit coupling, and then the Boltzmann equation, whose result our own script scales to the converged plasma energy", "program": "dft", "known_error": "In our tests on 16 heavy metals it gave 0.6 to 1.3 times the measured resistivities, and typically 0.85 times."}, "notes": ["The mesh of phonons stands for a supercell 13 Å wide. The electrons' smearing of 0.4 eV, with which the phonons were calculated, can hide a weak charge-density wave. For the sums over the Fermi surface, the phonons and their coupling were interpolated onto a much denser mesh.", "The resistivity that is given without an axis is the inverse of the conductivity's mean over directions, the mean free path is a mean too, and the plasma energy a root mean square.", "In our tests on 19 superconductors, which were without spin–orbit coupling, λ in PBEsol missed the value inferred from experiment by a factor of 1.4 on average.", "It's in PBEsol since we don't run r²SCAN's linear response with spin–orbit coupling."], "caution": "Some of these results are doubtful; see the notes after them.", "structure": {"cell": {"a": 8.577, "c": 6.503}, "sites": [["Ir", "2a", 0, 0, 0], ["Ir", "8d", 0.2448, 0, 0.3243], ["Sn", "2a", 0, 0, 0.5998], ["Sn", "4b", 0, 0.5, 0.085], ["Sn", "8c", 0.2149, 0.2149, 0.9937]], "relaxed_in": "r²SCAN", "starting_structure": "a calculated one from the Materials Project"}, "values": {"resistivity_300K_microohm_cm": 100, "resistivity_by_axis_300K_microohm_cm": {"a": 93, "c": 120}, "resistivity_rise_300K_percent_per_K": 0.35, "resistivity_77K_microohm_cm": 20, "resistivity_of_8nm_wire_along_best_of_three_axes_300K_microohm_cm": 120, "current_weighted_mean_free_path_300K_nm": 3.2, "drude_lifetime_300K_fs": 8.4, "electronic_thermal_conductivity_by_wiedemann_franz_300K_W_per_m_K": 7.2, "plasma_energy_eV": 2.4, "plasma_energy_by_axis_eV": {"a": 2.5, "c": 2.2}, "root_mean_square_fermi_speed_1e6_m_per_s": 0.29, "states_of_both_spins_at_fermi_level_per_eV_per_atom": 0.52, "electron_phonon_coupling_lambda": 0.52, "transport_electron_phonon_coupling": 0.53, "phonon_energy_below_which_half_of_the_transport_coupling_lies_meV": 12, "phonon_energy_below_which_half_of_the_resistivity_at_77K_lies_meV": 10}, "ground_state": {"method": "r²SCAN", "program": "dft", "energy_above_hull_meV_per_atom": 3, "magnetic_order": "none"}, "notes_on_the_results": {"notes": ["A separate calculation in r²SCAN, without spin–orbit coupling, gave 64 μΩ cm at 300 K, so either value may be well off.", "The values aren't for the structure given, but for the one to which it relaxes again in PBEsol without spin–orbit coupling, where its volume is 1.1% smaller.", "The density of states is averaged over much less than 0.1 eV, and a mean over that range differs from it.", "In μΩ cm, the resistivity is 1207 times the transport coupling, λ_tr, over the square of the plasma energy in eV, times 0.98 for how fully 300 K excites the phonons, and times 0.92 for the rest: the current favours the states that scatter least, and the bands change within kT of the Fermi level. The rise with temperature and the value at 77 K are by Ziman's formula, which at 77 K lay 10 to 80% above the full Boltzmann equation in our tests.", "The wire is a square one along b, the best of three directions at right angles, whose walls scatter every electron diffusely. Wires in other directions may differ: in our two tests on cubic metals, they gave up to 7% more in NiAl, and about twice as much in ReO₃.", "The mean free path isn't scaled to the converged plasma energy, and its convergence with the mesh for the Fermi surface wasn't checked. With an eighth of the points on the mesh for the Fermi surface, the resistivity comes out within 1%, and the wire's differs by under 1%. The density of states on the mesh for the Fermi surface is 3% above the converged one, so λ is probably about as much too high. The figure that is given for the states at the Fermi level is the converged one, and not the mesh's. The phonons' own mesh wasn't refined."]}, "run_times": {"this_property": ["PBEsol single point, 2 runs (12 atoms): 9 s (45 k-points) and 29 s (360 k-points) on 4 vCPUs (Intel Xeon).", "PBEsol relaxation (12 atoms, 192 k-points, 5 steps): 31 s on 4 vCPUs (Intel Xeon).", "PBEsol+SOC DFPT electron–phonon coupling with its ground state, Boltzmann resistivity and Eliashberg equations (12 atoms, 6×6×6 k-mesh, 2×2×2 q-mesh, 14×14×14 fine k- and q-mesh): 99 min on 60 vCPUs (Intel Xeon).", "Together these used 99 vCPU-hours."]}}